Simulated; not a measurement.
{"title": "First ligand exchange, on GaN(0001), with OH on three in four of the top Ga atoms and H₂O on the rest: MoO₂Cl₂ binds at O–H and loses Cl as HCl", "sort": "first ligand exchange", "process": "Steps of this sort occur in a precursor's half-cycle of atomic layer deposition. These molecules and this surface are one of many combinations that were calculated for comparison, and need not be a working process.", "equation": "O–H* + MoO₂Cl₂ → O–MoO₂Cl* + HCl", "notation": "A star marks what is bound to the surface.", "surface": "GaN(0001), with OH on three in four of the top Ga atoms and H₂O on the rest", "molecules": ["MoO₂Cl₂, dichlorodioxomolybdenum", "HCl, hydrogen chloride"], "series": [{"series": "on several surfaces: MoO₂Cl₂ binds at X–H and loses Cl as HCl", "what_changes": "the surface", "here": "GaN(0001), with OH on three in four of the top Ga atoms and H₂O on the rest"}], "method": {"slab": "The slab was cut from the bulk crystal, with 4 bilayers, and H on three in four of the back's N atoms, which fills its bands. The lowest 2 bilayers and those H are held. The top's arrangement is the lowest in DFT of several that annealing with the learned potential PET-MAD-S proposed. The cell has r²SCAN+rVV10's own lattice constants. The slab is undoped, so the field of the crystal's spontaneous polarisation isn't screened by carriers. For this record DFT relaxed all but the 57 held atoms of the slab's 132 (Ga₄₈N₄₈H₂₄O₁₂), in a periodic cell of 11.01 by 11.01 Å at 120° (1.05 nm²) that is 27.5 Å high.", "dft": "Plane-wave PAW DFT in our DFT code, with a cutoff of 540 eV (around which the plane waves fade out), a 2×2 mesh of k-points shifted from Γ by 0.5 and 0.5 of a step, Gaussian smearing of 0.01 eV and a dipole correction. Each gas is one molecule in a box, at the same cutoff. Structures were converged on r²SCAN+rVV10's own forces, to 0.03 eV/Å unless a doubt says otherwise, by our optimiser, in which a learned potential only chooses the next point. Each energy is then a single point with a search for lower electronic states, magnetic ones included. The values in HSE06-D3(BJ), rev-vdW-DF2, RPBE and ωB97M-V are such single points on r²SCAN+rVV10's structures, and not those methods' own minima or saddles. RPBE has no dispersion term, so can put a state that dispersion binds, as it does a large adsorbed molecule, far too high.", "search": "Paths were searched with the potential PET-MAD (PET-MAD-S 1.6, learned from r²SCAN without spin), with D3(BJ) added. From 32 choices of reacting atoms it relaxed 213 poses with the bonds half made, tried to climb from 38 of them to saddles, and drove the bonds from 52 other starts, and found 3 paths, repeats included. The choices were of these sorts: at an OH₂ bonded to one Ga, with that group's own hydrogen; at an OH bonded to one Ga, with that group's own hydrogen; at an OH₂ bonded to one Ga, with the proton of a neighbour, an OH bonded to one Ga; at an OH bonded to one Ga, with the proton of a neighbour, an OH bonded to one Ga; at an OH₂ bonded to one Ga, with the proton of a neighbour, an OH₂ bonded to one Ga; at an OH bonded to one Ga, with that group's own hydrogen, from a start that also touches an OH₂ bonded to one Ga; at an OH₂ bonded to one Ga, with that group's own hydrogen, from a start that also touches an OH bonded to one Ga. A second learned potential made 187 further searches for saddles and relaxed 200 poses of the adsorbed gas. 6 of the lowest paths were then tried in DFT. The record gives one that runs downhill from the gas if there is one, and otherwise the lowest, preferring those without side reactions. Each saddle has a negative curvature in DFT, and was followed down on both sides. A lower path, or another reaction altogether, may exist. Any barrier between the gas and the path's start wasn't searched for in DFT.", "zero_point_terms": "They are harmonic, from the vibrations of 17 atoms at and around the reacting bonds, with all the others held. Each is for r²SCAN+rVV10's own states, and needn't suit a method whose value is between others.", "warnings": "The optimiser's points go through the program's interface for dynamics, which can warn of a trajectory's energy whenever the search jumps to an unrelated structure. A real change of electronic state at a given structure shows against its single point, and is then listed as a doubt."}, "known_errors": ["This sort of step missed our check against measurements. Against 4 measured apparent activation energies, of silanes with silica's OH and of water with Al–CH₃, with zero-point terms added, r²SCAN+rVV10 was off by 0.27 eV on average (31% of their mean size), and too low in 2. On the same structures the error was 0.26 eV (30%) in HSE06-D3(BJ), 0.28 eV (33%) in rev-vdW-DF2, 0.48 eV (56%) in RPBE. Of 5 differences over 0.3 eV between those cases, r²SCAN+rVV10 had the right sign in 3, and was off by 0.45 eV (55%) on average. One reference was measured in supercritical CO₂, and one is our slope through two measured rates. No barrier of a metal precursor, or on a nitride, was checked. As a rough test of energies, one molecule's ligand exchanges in r²SCAN+rVV10 released this share of a whole cycle's measured heat, which includes the film's condensation: 72% for Al₂O₃.", "In 97 random steps of this kind, searched with one potential, a second search with twice the tries found a path more than 0.1 eV lower, or one with no barrier, in 16, where barriers averaged 0.9 eV. Three slower ones hadn't ended, and neither search can find a mechanism that wasn't among its routes.", "On our structures, mostly of non-metals, VASP's single points repeated 133 of r²SCAN+rVV10's barriers to 0.008 eV on average (1% of their mean size), and 159 reaction energies to 0.012 eV (1%). A finer k-mesh moved such values by under 0.01 eV on average (under 1%), and by 0.17 eV at most.", "Energies are electronic ones, extrapolated to no smearing, with no zero-point, thermal or entropy terms and no spin–orbit coupling. They hold for this slab and coverage, and the slab's size wasn't varied for this case."], "doubts": ["Some of these results are doubtful; see the notes after them."], "reacting_bonds": {"site_and_mechanism": "at an OH bonded to one Ga, with that group's own hydrogen, from a start that also touches an OH₂ bonded to one Ga (as the search began, since a pair that it drew together doesn't meet on the path)", "bonds_to_form": ["H132–Cl136", "Mo133–O131"], "bonds_to_break": ["O131–H132"], "pairs_that_the_search_drew_together": ["Mo133–O113"], "bonds_free_to_break_or_stay": ["Mo133–Cl136"]}, "outcome": "One saddle was found on the path.", "values": [{"quantity": "barrier"}, {"quantity": "saddle's energy from the gas", "definition": "The energy of the saddle less that of the reactants apart. It's negative where the saddle lies below the gas's level.", "eV": {"r²SCAN+rVV10": -0.17, "HSE06-D3(BJ)": -0.11, "rev-vdW-DF2": 0.19, "RPBE": 1.81, "ωB97M-V": 0.05}, "agreement": "The slab's 4 methods with dispersion disagree on the sign, and span 0.36 eV, or 212% of r²SCAN+rVV10's value. RPBE, without dispersion, has the opposite sign to r²SCAN+rVV10.", "zero_point_term_to_add_eV": {"r²SCAN+rVV10": -0.1}}, {"quantity": "reverse barrier"}, {"quantity": "largest rise", "definition": "Each method's own largest rise from one state to a later one, between the reactants and the products, among the states that it calculated. In r²SCAN+rVV10 it's from the path's start to the saddle.", "eV": {"r²SCAN+rVV10": 1.19, "HSE06-D3(BJ)": 1.23, "rev-vdW-DF2": 1.13, "RPBE": 1.81, "ωB97M-V": 1.27}, "agreement": "The slab's 4 methods with dispersion span 0.14 eV, or 12% of r²SCAN+rVV10's value.", "zero_point_term_to_add_eV": {"r²SCAN+rVV10": -0.15}}, {"quantity": "adsorption energy", "definition": "The energy of the path's start less that of the reactants apart. It's negative where the gas binds. The value includes a change of the surface's own, in which O113–H119 and O117–H118 parted. Only places near the reacting sites were searched.", "eV": {"r²SCAN+rVV10": -1.36, "HSE06-D3(BJ)": -1.34, "rev-vdW-DF2": -0.93, "RPBE": 0.75, "ωB97M-V": -1.22}, "agreement": "The slab's 4 methods with dispersion agree on the sign, and span 0.43 eV, or 32% of r²SCAN+rVV10's value. RPBE, without dispersion, has the opposite sign to r²SCAN+rVV10.", "zero_point_term_to_add_eV": {"r²SCAN+rVV10": 0.04}}, {"quantity": "reaction energy", "definition": "The energy of the products apart less that of the reactants apart. It's negative where the step releases energy. The surface after was relaxed from this path's end, and may not be in its lowest form.", "eV": {"r²SCAN+rVV10": -0.36, "HSE06-D3(BJ)": -0.41, "rev-vdW-DF2": -0.08, "RPBE": 1.04, "ωB97M-V": -0.3}, "agreement": "The slab's 4 methods with dispersion agree on the sign, and span 0.33 eV, or 92% of r²SCAN+rVV10's value. RPBE, without dispersion, has the opposite sign to r²SCAN+rVV10.", "zero_point_term_to_add_eV": {"r²SCAN+rVV10": -0.1}}, {"quantity": "reaction energy to the lowest product found", "definition": "The same equation's energy, to the lowest product of a separate search over sites and conformers, which a learned potential proposed and DFT relaxed. No path to that product was calculated. This case's series take this value. Its route or site, before it relaxed: at an OH bonded to one Ga, with that group's own hydrogen, from a start that also touches an OH₂ bonded to one Ga. In it O120 is bonded to H130, H121 and Ga91; O129 is bonded to Ga95 and Mo133; Mo133 is bonded to O134, O135, O129, O127, Cl136 and O106.", "eV": {"r²SCAN+rVV10": -0.89, "HSE06-D3(BJ)": -1.01, "rev-vdW-DF2": -0.65, "RPBE": 0.22, "ωB97M-V": -0.93}, "agreement": "The slab's 4 methods with dispersion agree on the sign, and span 0.36 eV, or 40% of r²SCAN+rVV10's value. RPBE, without dispersion, has the opposite sign to r²SCAN+rVV10."}, {"quantity": "reaction energy before anything leaves", "definition": "The energy of the path's end less that of the reactants apart.", "eV": {"r²SCAN+rVV10": -0.67, "HSE06-D3(BJ)": -0.71, "rev-vdW-DF2": -0.35, "RPBE": 1.05, "ωB97M-V": -0.57}, "agreement": "The slab's 4 methods with dispersion agree on the sign, and span 0.36 eV, or 54% of r²SCAN+rVV10's value. RPBE, without dispersion, has the opposite sign to r²SCAN+rVV10.", "zero_point_term_to_add_eV": {"r²SCAN+rVV10": -0.06}}, {"quantity": "desorption energy of what leaves", "definition": "The energy of the products apart less that of the path's end. It includes the surface's relaxation afterwards, and no barrier to it was searched for.", "eV": {"r²SCAN+rVV10": 0.31, "HSE06-D3(BJ)": 0.3, "rev-vdW-DF2": 0.27, "RPBE": 0.0, "ωB97M-V": 0.27}, "agreement": "The slab's 4 methods with dispersion agree on the sign, and span 0.04 eV, or 13% of r²SCAN+rVV10's value.", "zero_point_term_to_add_eV": {"r²SCAN+rVV10": -0.04}}], "notes": ["The first path began above the adsorbed complex, and had its top at +0.41 eV from the reactants apart in r²SCAN+rVV10. So the potential also drove the step's bonds from that complex, and DFT tried the lowest of those paths. This record gives the second path. The first's last energy is -0.20 eV."], "states": {"about": "All of these are r²SCAN+rVV10's, unless a key names another method. An atom's number is its place in the cell, and a bonded neighbour is any atom within about 1.3 times the sum of the covalent radii, which at a saddle can be a mere contact. Energies count from the surface before the step, with any arriving gas far away. An imaginary wavenumber is from DFT's curvature along a direction that the optimiser's model gave, so its size is a lower limit. Stiff vibrations are the harmonic ones above 1300 cm⁻¹, of the atoms around the reacting bonds alone. A slab's gap and edges are those of the whole thin slab at its k-points, surface states and underside included, so they aren't the material's own. Those points omit Γ, so they can overstate even the slab's gap, and serve only to compare states. Where a molecule has no bound empty level, its LUMO is a state of its box. The dipole is the whole cell's, and is positive where its positive end is on top.", "in_order": [{"state": "the surface before the step", "is": "a minimum", "lengths_Å": {"O131–H132": 0.97}, "stiff_vibrations_per_cm": [1587, 2693, 3313, 3674, 3706, 3714], "bonded_neighbours_Å": {"O113": "H114 0.99, H119 1.02, Ga88 1.95", "O131": "H132 0.97, Ga96 1.84", "H132": "O131 0.97"}, "bader_charges_e": {"O113": -1.27, "O131": -1.26, "H132": 0.59}, "gap_eV": {"r²SCAN+rVV10": 3.03, "HSE06-D3(BJ)": 3.76}, "band_edges_from_the_vacuum_eV": {"r²SCAN+rVV10": {"highest_filled": -6.6, "lowest_empty": -3.56}, "HSE06-D3(BJ)": {"highest_filled": -7.2, "lowest_empty": -3.44}}, "dipole_e_Å": -1.27}, {"state": "the arriving gas", "is": "a molecule of MoO₂Cl₂", "lengths_Å": {"Mo133–Cl136": 2.25}, "bonded_neighbours_Å": {"Mo133": "O134 1.68, O135 1.68, Cl137 2.25, Cl136 2.25", "Cl136": "Mo133 2.25"}, "bader_charges_e": {"Mo133": 2.46, "Cl136": -0.48}, "homo_lumo_gap_eV": {"r²SCAN+rVV10": 4.18, "HSE06-D3(BJ)": 5.28}}, {"state": "the path's start", "is": "a minimum", "energy_eV": -1.36, "lengths_Å": {"H132–Cl136": 2.68, "Mo133–O131": 2.06, "O131–H132": 1.02, "Mo133–O113": 3.85, "Mo133–Cl136": 2.37}, "stiff_vibrations_per_cm": [1347, 1452, 2676, 2794, 3566, 3627, 3820], "bonded_neighbours_Å": {"O113": "H114 0.96, Ga88 1.85", "O131": "H132 1.02, Ga96 1.92, Mo133 2.06", "H132": "O131 1.02", "Mo133": "O135 1.67, O134 1.77, O131 2.06, O127 2.34, Cl137 2.33, Cl136 2.37", "Cl136": "Mo133 2.37"}, "bader_charges_e": {"O113": -1.26, "O131": -1.26, "H132": 0.64, "Mo133": 2.65, "Cl136": -0.56, "sum over the atoms from the gas": -0.21}, "gap_eV": {"r²SCAN+rVV10": 1.83, "HSE06-D3(BJ)": 2.7}, "dipole_e_Å": -1.5, "other_bonds_since_the_reactants": "Ga85–O134, Ga86–O106, Ga89–O106, O109–H118, O117–H119 and O127–Mo133 formed, and O113–H119 and O117–H118 parted"}, {"state": "the saddle", "is": "a saddle", "energy_eV": -0.17, "lengths_Å": {"H132–Cl136": 1.42, "Mo133–O131": 1.9, "O131–H132": 1.4, "Mo133–O113": 3.88, "Mo133–Cl136": 2.89}, "angles_deg": {"O131–H132–Cl136": 151, "Mo133–Cl136–H132": 53, "H132–O131–Mo133": 89, "Cl136–Mo133–O131": 66}, "imaginary_wavenumber_per_cm": 374, "stiff_vibrations_per_cm": [1424, 1445, 2917, 3583, 3621, 3791], "bonded_neighbours_Å": {"O113": "H114 0.96, Ga88 1.84", "O131": "Mo133 1.90, Ga96 1.92", "H132": "Cl136 1.42", "Mo133": "O135 1.68, O134 1.75, O131 1.90, O127 2.29, Cl137 2.30, Cl136 2.89", "Cl136": "H132 1.42, Mo133 2.89"}, "bader_charges_e": {"O113": -1.27, "O131": -1.15, "H132": 0.47, "Mo133": 2.66, "Cl136": -0.51}, "gap_eV": {"r²SCAN+rVV10": 2.19, "HSE06-D3(BJ)": 3.07}, "dipole_e_Å": -1.45, "other_bonds_since_the_reactants": "Ga85–O134, Ga86–O106, Ga89–O106, O109–H118, O117–H119 and O127–Mo133 formed, and O113–H119 and O117–H118 parted"}, {"state": "the path's end", "is": "a minimum", "energy_eV": -0.67, "lengths_Å": {"H132–Cl136": 1.3, "Mo133–O131": 1.77, "O131–H132": 3.22, "Mo133–O113": 3.86, "Mo133–Cl136": 3.98}, "stiff_vibrations_per_cm": [1404, 2692, 2989, 3634, 3672, 3780], "bonded_neighbours_Å": {"O113": "H114 0.96, Ga88 1.84", "O131": "Mo133 1.77, Ga96 1.93", "H132": "Cl136 1.30", "Mo133": "O135 1.70, O131 1.77, O134 1.79, O127 2.19, Cl137 2.35", "Cl136": "H132 1.30"}, "bader_charges_e": {"O113": -1.27, "O131": -1.05, "H132": 0.36, "Mo133": 2.67, "Cl136": -0.37}, "gap_eV": {"r²SCAN+rVV10": 2.72, "HSE06-D3(BJ)": 3.6}, "dipole_e_Å": -1.56, "other_bonds_since_the_reactants": "Ga85–O134, Ga86–O106, Ga89–O106, O109–H118, O117–H119 and O127–Mo133 formed, and O113–H119 and O117–H118 parted"}, {"state": "the surface after the step", "is": "a minimum", "lengths_Å": {"Mo133–O131": 1.78, "Mo133–O113": 3.85}, "stiff_vibrations_per_cm": [1417, 2949, 3590, 3657, 3790], "bonded_neighbours_Å": {"O113": "H114 0.96, Ga88 1.84", "O131": "Mo133 1.78, Ga96 1.92", "Mo133": "O135 1.68, O131 1.78, O134 1.79, O127 2.22, Cl137 2.35"}, "bader_charges_e": {"O113": -1.27, "O131": -1.06, "Mo133": 2.66}, "gap_eV": {"r²SCAN+rVV10": 2.76, "HSE06-D3(BJ)": 3.65}, "band_edges_from_the_vacuum_eV": {"r²SCAN+rVV10": {"highest_filled": -6.89, "lowest_empty": -4.12}, "HSE06-D3(BJ)": {"highest_filled": -7.45, "lowest_empty": -3.8}}, "dipole_e_Å": -1.43, "other_bonds_since_the_reactants": "Ga85–O134, Ga86–O106, Ga89–O106, O109–H118, O117–H119 and O127–Mo133 formed, and O113–H119 and O117–H118 parted"}, {"state": "the leaving gas", "is": "a molecule of HCl", "lengths_Å": {"H132–Cl136": 1.28}, "stiff_vibrations_per_cm": [2970], "bonded_neighbours_Å": {"H132": "Cl136 1.28", "Cl136": "H132 1.28"}, "bader_charges_e": {"H132": 0.29, "Cl136": -0.29}, "homo_lumo_gap_eV": {"r²SCAN+rVV10": 7.77, "HSE06-D3(BJ)": 8.29}}]}, "structures": {"about": "Positions in Å of the reacting groups and the atoms that hold them, with the vacuum along +z. The slab is periodic in its plane, so two bonded atoms may be printed a cell apart. The minima and saddles are r²SCAN+rVV10's.", "the path's start": "Ga85 -0.86 4.85 15.43; Ga88 1.85 3.16 15.41; Ga96 -0.94 1.62 15.32; O113 2.09 2.76 17.20; H114 1.59 3.29 17.83; O127 -3.47 3.23 17.21; O131 -1.30 1.47 17.20; H132 -2.10 0.84 17.28; Mo133 -1.52 3.05 18.50; O134 -0.85 4.01 17.17; O135 -0.16 2.73 19.41; Cl136 -2.98 1.61 19.69; Cl137 -2.35 4.90 19.65", "the saddle": "Ga85 -0.90 4.89 15.40; Ga88 1.85 3.16 15.40; Ga96 -0.92 1.63 15.32; O113 2.02 2.82 17.20; H114 1.89 3.58 17.77; O127 -3.61 2.78 17.19; O131 -1.06 1.76 17.24; H132 -1.20 0.89 18.32; Mo133 -1.68 3.18 18.34; O134 -1.64 4.51 17.21; O135 -0.32 3.47 19.28; Cl136 -1.64 0.60 19.64; Cl137 -3.24 3.70 19.94", "the path's end": "Ga85 -0.90 4.87 15.49; Ga88 1.84 3.16 15.40; Ga96 -0.91 1.61 15.25; O113 1.97 2.85 17.21; H114 1.96 3.66 17.73; O127 -3.67 2.99 17.17; O131 -1.04 1.62 17.18; H132 0.04 1.49 20.21; Mo133 -1.75 2.86 18.22; O134 -1.57 4.38 17.30; O135 -0.63 3.09 19.48; Cl136 0.41 0.25 20.31; Cl137 -3.28 1.87 19.72"}, "notes_on_the_results": {"doubts": ["By the path's start, O113–H119 and O117–H118 parted too. The equation doesn't show that, and the energies include it."]}, "run_times": ["search for the step's paths with the learned potential PET-MAD and D3(BJ) (137 atoms): 20,237 s on 16 vCPUs (AMD EPYC).", "first guesses at the step's saddles with the learned potential PET-MAD and D3(BJ) (137 atoms): 566 s on 16 vCPUs (Intel Xeon).", "searches for saddles and their ends with a learned potential, and not DFT, 3 runs (137 atoms): 27 to 530 s each on one shared H100.", "turning groups about their bonds, with no energies: 3 s on 4 vCPUs (AMD EPYC).", "relaxations with a learned potential, and not DFT, 2 runs (135 to 137 atoms): 23 to 57 s each on one shared H100.", "checks of the proposed structures with the learned potential PET-MAD and D3(BJ), 2 runs (137 atoms): 68 to 697 s each on 8 vCPUs (AMD EPYC, Intel Xeon).", "r²SCAN+rVV10 relaxation in our DFT code, with the learned potential PET-MAD choosing the steps, 11 runs (132 to 137 atoms): 69 to 227 s each on 16 vCPUs (AMD EPYC, AMD EPYC 9755, Intel Xeon).", "r²SCAN+rVV10 single point in our DFT code, with a search for lower electronic states, 17 runs (132 to 137 atoms): 119 to 387 s each on 16 vCPUs (AMD EPYC, AMD EPYC 9755, Intel Xeon).", "r²SCAN+rVV10 relaxation of a molecule in our DFT code, with the learned potential PET-MAD choosing the steps, 3 runs (2 to 5 atoms): 17 to 44 s each on 8 vCPUs (AMD EPYC, AMD EPYC 9755, Intel Xeon).", "r²SCAN+rVV10 single point of a molecule in our DFT code, with a search for lower electronic states, 3 runs (2 to 5 atoms): 14 to 26 s each on 8 vCPUs (AMD EPYC, AMD EPYC 9755).", "r²SCAN+rVV10 search for saddles and their ends in our DFT code, with the learned potential PET-MAD choosing the steps, 2 runs (137 atoms): 632 to 3,116 s each on 16 vCPUs (AMD EPYC).", "search for the lowest product with the learned potential PET-MAD and D3(BJ) (137 atoms): 511 s on 16 vCPUs (AMD EPYC).", "relaxations with the learned potential PET-MAD and D3(BJ) (135 atoms): 186 s on 16 vCPUs (Intel Xeon).", "rev-vdW-DF2 single point in our DFT code, with a search for lower electronic states, 2 runs (132 to 135 atoms): 104 to 112 s each on 16 vCPUs (AMD EPYC).", "RPBE single point in our DFT code, with a search for lower electronic states, 2 runs (132 to 135 atoms): 122 to 192 s each on 16 vCPUs (AMD EPYC).", "HSE06-D3(BJ) single point in our DFT code, with a search for lower electronic states (135 atoms): 2,384 s on 16 vCPUs (Intel Xeon).", "ωB97M-V single point in our DFT code, with a search for lower electronic states (135 atoms): 7,338 s on 16 vCPUs (Intel Xeon).", "rev-vdW-DF2 single point of a molecule in our DFT code, with a search for lower electronic states, 3 runs (2 to 5 atoms): 18 to 31 s each on 8 vCPUs (AMD EPYC, AMD EPYC 9755, Intel Xeon).", "RPBE single point of a molecule in our DFT code, with a search for lower electronic states, 3 runs (2 to 5 atoms): 9 to 11 s each on 8 vCPUs (AMD EPYC, AMD EPYC 9755, Intel Xeon).", "HSE06-D3(BJ) single point of a molecule in our DFT code, with a search for lower electronic states, 3 runs (2 to 5 atoms): 14 to 19 s each on 8 vCPUs (AMD EPYC, AMD EPYC 9755, Intel Xeon).", "ωB97M-V single point of a molecule in our DFT code, with a search for lower electronic states, 3 runs (2 to 5 atoms): 39 to 98 s each on 8 vCPUs (AMD EPYC, AMD EPYC 9755, Intel Xeon).", "HSE06-D3(BJ) single point in our DFT code, with a search for lower electronic states (132 atoms): 22 s on one H200.", "ωB97M-V single point in our DFT code, with a search for lower electronic states (132 atoms): 54 s on one H200.", "rev-vdW-DF2 single points on 4 structures in our DFT code, with a search for lower electronic states, 2 runs (137 atoms): 800 to 943 s each on 16 vCPUs (AMD EPYC 9755, Intel Xeon).", "RPBE single points on 4 structures in our DFT code, with a search for lower electronic states, 2 runs (137 atoms): 346 to 533 s each on 16 vCPUs (AMD EPYC, Intel Xeon 6975P-C).", "HSE06-D3(BJ) single points on 4 structures in our DFT code, with a search for lower electronic states (137 atoms): 8,918 s on 16 vCPUs (Intel Xeon).", "a run of our DFT code that needed more memory (135 atoms): 3,155 s on 16 vCPUs (Intel Xeon).", "ωB97M-V single points on 4 structures in our DFT code, with a search for lower electronic states, 2 runs (137 atoms): 258 to 292 s each on one H100.", "r²SCAN+rVV10 force constants by finite differences in our DFT code, 9 runs (132 to 137 atoms): 1,640 to 3,471 s each on 16 vCPUs (AMD EPYC, AMD EPYC 9755, Intel Xeon, Intel Xeon 6975P-C).", "r²SCAN+rVV10 force constants by finite differences in our DFT code, 3 runs (2 to 5 atoms): 36 to 70 s each on 8 vCPUs (AMD EPYC, AMD EPYC 9755, Intel Xeon).", "search for paths from the adsorbed complex with the learned potential PET-MAD and D3(BJ) (137 atoms): 1,706 s on 8 vCPUs (AMD EPYC).", "r²SCAN+rVV10 search for a saddle in our DFT code, with the learned potential PET-MAD choosing the steps (137 atoms): 161 s on 16 vCPUs (AMD EPYC).", "HSE06-D3(BJ) single points on 4 structures in our DFT code, with a search for lower electronic states (137 atoms): 96 s on one H100."]}